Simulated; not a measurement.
{"formula": "Cs2Te", "space_group": "Pnma", "property": "infrared spectrum", "method": {"name": "r²SCAN+rVV10, from the harmonic vibrations at Γ and the Born charges, with the response to a field in r²SCAN", "program": "dft", "known_error": "In our tests of r²SCAN on 200 measured infrared and Raman lines of 41 crystals, half of the frequencies were within 1.6% and nine in ten within 7%, soft ones worst, but no intensity was compared with a measurement."}, "notes": ["By symmetry, the optical modes are 6Ag + 3B1g + 6B2g + 3B3g, seen in Raman spectra alone; 5B1u + 2B2u + 5B3u, seen in infrared spectra alone; and 3Au, seen in neither.", "Only a few kinds of bond are examined in naming a mode's motion, so it may also stretch others.", "The lines are at their harmonic, transverse frequencies. Stability away from Γ wasn't calculated. Intensities are areas, averaged over directions and for a mole of the formula as it's written. A relative one has the largest as 100, and is null where symmetry forbids the line. Brackets give the direction of the field that is absorbed. Only the main shares of the kinetic energy are given.", "The values leave out spin–orbit coupling.", "The remaining notes are on the crystal's structure and ground state.", "The gap in r²SCAN+rVV10 is typically 20 to 30% too narrow, by our tests.", "With spin–orbit coupling a gap in r²SCAN+rVV10 is usually too narrow, so it needn't be nearer the real one than the gap without."], "caution": "Some of these results are doubtful; see the notes after them.", "structure": {"cell": {"a": 8.351, "b": 6.056, "c": 11.527}, "sites": [["Cs", "4c", 0.0289, 0.25, 0.2012], ["Cs", "4c", 0.1921, 0.25, 0.5755], ["Te", "4c", 0.233, 0.25, 0.8969]], "relaxed_in": "r²SCAN+rVV10", "starting_structure": "a calculated one from the Materials Project"}, "values": {"infrared_active_lines": 12, "strongest_line_cm-1": 57, "its_intensity_km_per_mol": 52.3, "total_intensity_km_per_mol": 180, "highest_polar_longitudinal_frequency_cm-1": 112, "lines": [{"frequency_cm-1": 22, "symmetry": "Au", "relative_intensity": null, "raman_active": false, "kinetic_energy": "Cs 67%, Te 33%"}, {"frequency_cm-1": 24, "symmetry": "Ag", "relative_intensity": null, "raman_active": true, "kinetic_energy": "Cs 80%, Te 20%"}, {"frequency_cm-1": 32, "symmetry": "B1u (∥ c)", "relative_intensity": 0, "raman_active": false, "kinetic_energy": "Cs 76%, Te 24%"}, {"frequency_cm-1": 34, "symmetry": "Ag", "relative_intensity": null, "raman_active": true, "kinetic_energy": "Cs 96%"}, {"frequency_cm-1": 36, "symmetry": "B3u (∥ a)", "relative_intensity": 0, "raman_active": false, "kinetic_energy": "Cs 94%"}, {"frequency_cm-1": 39, "symmetry": "B3g", "relative_intensity": null, "raman_active": true, "kinetic_energy": "Cs 68%, Te 32%"}, {"frequency_cm-1": 40, "symmetry": "B1g", "relative_intensity": null, "raman_active": true, "kinetic_energy": "Cs 74%, Te 26%"}, {"frequency_cm-1": 42, "symmetry": "Ag", "relative_intensity": null, "raman_active": true, "kinetic_energy": "Te 50%, Cs 50%"}, {"frequency_cm-1": 44, "symmetry": "B1g", "relative_intensity": null, "raman_active": true, "kinetic_energy": "Cs 72%, Te 28%"}, {"frequency_cm-1": 45, "symmetry": "B2g", "relative_intensity": null, "raman_active": true, "kinetic_energy": "Cs 92%"}, {"frequency_cm-1": 46, "symmetry": "B3g", "relative_intensity": null, "raman_active": true, "kinetic_energy": "Cs 86%"}, {"frequency_cm-1": 46, "symmetry": "B2g", "relative_intensity": null, "raman_active": true, "kinetic_energy": "Cs 91%"}, {"frequency_cm-1": 47, "symmetry": "B3u (∥ a)", "relative_intensity": 0, "raman_active": false, "kinetic_energy": "Cs 99%"}, {"frequency_cm-1": 50, "symmetry": "B1u (∥ c)", "relative_intensity": 27, "raman_active": false, "kinetic_energy": "Cs 82%, Te 18%"}, {"frequency_cm-1": 51, "symmetry": "Au", "relative_intensity": null, "raman_active": false, "kinetic_energy": "Cs 88%"}, {"frequency_cm-1": 52, "symmetry": "Ag", "relative_intensity": null, "raman_active": true, "kinetic_energy": "Cs 79%, Te 21%"}, {"frequency_cm-1": 54, "symmetry": "B2g", "relative_intensity": null, "raman_active": true, "kinetic_energy": "Cs 97%"}, {"frequency_cm-1": 57, "symmetry": "B2u (∥ b)", "relative_intensity": 34, "raman_active": false, "kinetic_energy": "Cs 87%", "motion": "stretches Cs–Te"}, {"frequency_cm-1": 57, "symmetry": "B3u (∥ a)", "relative_intensity": 100, "raman_active": false, "kinetic_energy": "Te 67%, Cs 33%", "motion": "stretches Cs–Te"}, {"frequency_cm-1": 58, "symmetry": "B1u (∥ c)", "relative_intensity": 6, "raman_active": false, "kinetic_energy": "Cs 69%, Te 31%"}, {"frequency_cm-1": 64, "symmetry": "Ag", "relative_intensity": null, "raman_active": true, "kinetic_energy": "Cs 51%, Te 49%", "motion": "stretches Cs–Te"}, {"frequency_cm-1": 65, "symmetry": "B2g", "relative_intensity": null, "raman_active": true, "kinetic_energy": "Cs 62%, Te 38%"}, {"frequency_cm-1": 65, "symmetry": "B1u (∥ c)", "relative_intensity": 4, "raman_active": false, "kinetic_energy": "Cs 58%, Te 42%"}, {"frequency_cm-1": 69, "symmetry": "B2g", "relative_intensity": null, "raman_active": true, "kinetic_energy": "Te 77%, Cs 23%"}, {"frequency_cm-1": 71, "symmetry": "B3u (∥ a)", "relative_intensity": 0, "raman_active": false, "kinetic_energy": "Cs 94%"}, {"frequency_cm-1": 86, "symmetry": "B2u (∥ b)", "relative_intensity": 87, "raman_active": false, "kinetic_energy": "Te 54%, Cs 46%", "motion": "stretches Cs–Te"}, {"frequency_cm-1": 86, "symmetry": "Au", "relative_intensity": null, "raman_active": false, "kinetic_energy": "Te 55%, Cs 45%", "motion": "stretches Cs–Te"}, {"frequency_cm-1": 87, "symmetry": "B2g", "relative_intensity": null, "raman_active": true, "kinetic_energy": "Te 65%, Cs 35%", "motion": "stretches Cs–Te"}, {"frequency_cm-1": 88, "symmetry": "B3u (∥ a)", "relative_intensity": 3, "raman_active": false, "kinetic_energy": "Te 88%", "motion": "stretches Cs–Te"}, {"frequency_cm-1": 88, "symmetry": "B3g", "relative_intensity": null, "raman_active": true, "kinetic_energy": "Te 54%, Cs 46%", "motion": "stretches Cs–Te"}, {"frequency_cm-1": 89, "symmetry": "B1g", "relative_intensity": null, "raman_active": true, "kinetic_energy": "Cs 54%, Te 46%", "motion": "stretches Cs–Te"}, {"frequency_cm-1": 91, "symmetry": "B1u (∥ c)", "relative_intensity": 82, "raman_active": false, "kinetic_energy": "Te 52%, Cs 48%", "motion": "stretches Cs–Te"}, {"frequency_cm-1": 91, "symmetry": "Ag", "relative_intensity": null, "raman_active": true, "kinetic_energy": "Te 56%, Cs 44%", "motion": "stretches Cs–Te"}]}, "ground_state": {"method": "r²SCAN+rVV10", "program": "dft", "energy_above_hull_meV_per_atom": 0, "magnetic_order": "none"}, "notes_on_the_results": {"notes": ["The second strongest line, at 86 cm⁻¹, is 87% as strong as the strongest, so a small error could make them change places.", "The Born charges, as means over directions and each element's atoms, are 1.15 for Cs and −2.30 for Te."]}, "run_times": {"this_property": ["r²SCAN+rVV10 finite-difference Γ-point phonons with their ground state (12 atoms, 36 k-points): 91 s on 16 vCPUs (Intel Xeon).", "r²SCAN DFPT permittivity and Born charges with their ground state (12 atoms, 36 k-points, further k-points of its own for the field's response): 33 s on 16 vCPUs (AMD EPYC).", "Together these used 33 vCPU-minutes."]}}